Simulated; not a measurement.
{"formula": "AgIn12Ga6", "space_group": "R-3", "property": "orbital make-up of the electronic states", "method": {"name": "r²SCAN, with Löwdin's projections of the states", "program": "our DFT code", "known_error": "In our tests on 61 crystals, our DFT code and VASP agreed within 0.05 eV on a centre and 1 point on a share nine times in ten, but another choice of orbitals often changes a share by 10 to 60% of itself, and typically moves a centre by 0.1 eV, or by 0.3 for an early metal's d and 0.7 for a metal's p."}, "notes": ["Our DFT code projects the states on free atoms' orbitals, made orthogonal by Löwdin's method, and our own script averages over energy, so counts and shares are approximate.", "A shell's centre is the mean energy of the middle 80% of its filled states, over all its element's atoms, and its marks are the means around their 10% and 90% points. Its count includes its share of the bonds, so a formally empty shell has one too.", "Energies are from the Fermi level, and states are counted down to −12 eV, or −17 for In 5s, In 5p, Ga 4s and Ga 4p. A shell may have gaps between its marks, so its centre is a mean and needn't be a level. Weight in a distant band can pull a mark far out, and the centre too.", "Densities of states are of both spins, and are converged to about 5%, except beside narrow peaks and in dips. Those at the Fermi level are averaged over about 0.1 eV, so beside a steep edge they take in its tail.", "The rest of the states lies in shells that aren't named, such as most elements' outer s, or in no orbital, as between the atoms. Most metals' empty p shells aren't projected on, so their neighbours' counts and shares take in part of that weight.", "These states are calculated without spin–orbit coupling, which would split In 5p."], "caution": "The crystal's structure or ground state is in some doubt; see the notes after the results.", "structure": {"cell": {"a": 11.62, "c": 11.994}, "sites": [["Ag", "3a", 0, 0, 0], ["In", "18f", 0.0675, 0.4536, 0.6117], ["In", "18f", 0.0021, 0.8434, 0.2931], ["Ga", "18f", 0.0285, 0.2331, 0.4634]], "relaxed_in": "r²SCAN", "starting_structure": "a calculated one from the Alexandria database"}, "values": {"filled_shells": {"Ag 4d": {"electrons_per_atom": 9.8, "centre_eV": -5.07, "lower_mark_eV": -5.8, "upper_mark_eV": -4.3}, "In 5s": {"electrons_per_atom": 1.2, "centre_eV": -4.92, "lower_mark_eV": -8.7, "upper_mark_eV": -1.1}, "In 5p": {"electrons_per_atom": 1.8, "centre_eV": -3.57, "lower_mark_eV": -8.1, "upper_mark_eV": -0.6}, "Ga 4s": {"electrons_per_atom": 1.2, "centre_eV": -5.73, "lower_mark_eV": -9.4, "upper_mark_eV": -1.4}, "Ga 4p": {"electrons_per_atom": 1.9, "centre_eV": -3.55, "lower_mark_eV": -8.0, "upper_mark_eV": -0.6}}, "states_at_the_fermi_level_per_eV_per_atom": 0.39, "mean_states_per_eV_per_atom_in_ranges_from_the_fermi_level": {"−1.5 to 0 eV": 0.4, "−0.3 to 0 eV": 0.4, "0 to 0.3 eV": 0.43, "0 to 1.5 eV": 0.42}, "shares_at_the_fermi_level_percent": {"In 5p": 47, "Ga 4p": 25, "In 5s": 17, "Ga 4s": 7, "Ag 4d": 1, "the rest": 3}, "states_at_the_fermi_level_per_eV_per_atom_of_its_element": {"Ag 4d": 0.039, "In 5s": 0.1, "In 5p": 0.29, "Ga 4s": 0.092, "Ga 4p": 0.31}}, "ground_state": {"method": "r²SCAN", "program": "our DFT code", "energy_above_hull_meV_per_atom": 80, "magnetic_order": "none"}, "notes_on_the_results": {"notes": ["Within 1.5 eV of the Fermi level the density of states, per eV and atom and averaged over about 0.1 eV, is highest (0.45) at +0.95 eV. Within 1.5 eV of the Fermi level it is lowest (0.37) at −0.90 eV.", "The remaining notes are on the crystal's structure and ground state.", "The crystal's relaxation moved far from the starting structure.", "Started from a learned potential's guess instead, DFT relaxes the crystal into another form, with space group R-3 and 24.24 Å³ per atom, which is 13 meV per atom lower, and which the energy above the hull doesn't count."]}, "run_times": {"this_property": ["Our DFT code, r²SCAN single point with density of states (19 atoms, 5×5×5 k-mesh, 9×9×9 k-mesh for the density of states): 83 s on 16 vCPUs (Intel Xeon)."]}}